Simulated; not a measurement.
{"formula": "Cs3Na2PuCl9", "space_group": "P-3m1", "property": "Bader charges", "method": {"name": "r²SCAN+U (U = 1 eV on Pu), with Bader's analysis of the density", "program": "our DFT code", "known_error": "In our tests on over 100 crystals, our DFT code's and VASP's mean charges of an element differed by 0.01 e in the median, and by about 0.3 e at most, in perchlorates, where our DFT code's match a calculation with all the electrons."}, "notes": ["Sites are numbered by element in the order of the structure's list, and are given only where an element's atoms differ by 0.05 e or more.", "A Bader charge is not an oxidation state: in a salt it's usually smaller, and in an alloy it also counts how the atoms share the space.", "Our own script averages the atoms' charges, and gives any maximum of the density on a bond between two like atoms of a non-metal or metalloid to those atoms.", "The values leave out spin–orbit coupling.", "The remaining notes are on the crystal's structure and ground state.", "r²SCAN+U can choose the wrong magnetic order, or give one to a crystal that really has none."], "caution": "The crystal's structure or ground state is in some doubt; see the notes after the results.", "values": {"mean_charges_e": {"Cs": 0.89, "Na": 0.88, "Pu": 2.29, "Cl": -0.75}, "charges_of_unlike_sites_e": {"Cl1": -0.86, "Cl2": -0.69}, "mean_basin_volumes_Å3": {"Cs": 40.5, "Na": 9.1, "Pu": 17.8, "Cl": 35.7}}, "structure": {"cell": {"a": 7.621, "c": 9.6}, "sites": [["Cs", "1a", 0, 0, 0], ["Cs", "2d", "1/3", "2/3", 0.2776], ["Na", "2d", "1/3", "2/3", 0.8507], ["Pu", "1b", 0, 0, 0.5], ["Cl", "3e", 0.5, 0, 0], ["Cl", "6i", 0.1596, 0.8404, 0.6597]], "relaxed_in": "r²SCAN+U (U = 1 eV on Pu)", "starting_structure": "a calculated one from the Alexandria database"}, "ground_state": {"method": "r²SCAN+U", "program": "our DFT code", "energy_above_hull_meV_per_atom": 28, "magnetic_order": "ferromagnetic", "kind_of_order_is_decided_in_this_method": false}, "notes_on_the_results": {"notes": ["The remaining notes are on the crystal's structure and ground state.", "The ground state's moments on plutonium are the spins alone, without the orbital moments that spin–orbit coupling brings. The real moments on plutonium, and their order, may be quite different, or they may vanish.", "The magnetic order is undecided, since the lowest states are too close to rank with confidence. The spins lie 7.6 Å or more apart and hardly couple, so they would be paramagnetic at all but the lowest temperatures."]}, "run_times": {"this_property": ["Our DFT code, r²SCAN+U single point with Bader charges (15 atoms, 144 k-points, spin-polarised): 45 s on 16 vCPUs (Intel Xeon)."]}}